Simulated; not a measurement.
{"formula": "Pb5Zr3Ti2O15", "space_group": "Cmm2", "property": "electric field gradients and quadrupole couplings", "method": {"name": "r²SCAN", "program": "dft", "known_error": "In our tests on 74 crystals, 83 quadrupole couplings of various elements lay typically 10% from the measured ones, and within 25% four times in five, though small ones can be far off."}, "notes": ["The gradients are for atoms at rest. Vzz is the tensor's principal value of largest size. A coupling is the size of eQVzz/h, for the isotope's tabulated quadrupole moment Q (Stone, IAEA, INDC(NDS)-0833, 2021). A site's number counts its element's sites in the structure's order.", "Spin–orbit coupling is left out, which can move the gradients at and beside Pb. In our tests it moved some heavy elements' by next to nothing, and Bi's in Bi₂Se₃ by over half.", "We haven't compared a gradient at Pb1, Pb2 and Pb3 with measurement, so the known error doesn't cover it.", "The remaining notes are on the crystal's structure and ground state.", "The gap in r²SCAN is typically 20 to 30% too narrow, by our tests."], "caution": "Some of these results are doubtful; see the notes after them.", "structure": {"cell": {"a": 5.692, "b": 28.484, "c": 4.302}, "sites": [["Pb", "2a", 0, 0, 0], ["Pb", "4e", 0, 0.2032, 0.0131], ["Pb", "4e", 0, 0.3966, 0.0047], ["Zr", "2b", 0, 0.5, 0.5668], ["Zr", "4e", 0, 0.1037, 0.5698], ["Ti", "4e", 0, 0.2977, 0.5634], ["O", "2b", 0, 0.5, 0.1096], ["O", "4c", 0.25, 0.25, 0.6586], ["O", "4e", 0, 0.1043, 0.1116], ["O", "4e", 0, 0.2967, 0.1571], ["O", "8f", 0.2369, 0.3457, 0.6532], ["O", "8f", 0.2477, 0.0516, 0.6505]], "relaxed_in": "r²SCAN", "starting_structure": "a calculated one from the Alexandria database"}, "values": {"sites": {"Pb1": {"Vzz_1e21_V_per_m2": 4.92, "asymmetry": 0.87}, "Pb2": {"Vzz_1e21_V_per_m2": -10.2, "asymmetry": 0.12}, "Pb3": {"Vzz_1e21_V_per_m2": -7.98, "asymmetry": 0.84}, "Zr1": {"Vzz_1e21_V_per_m2": -1.77, "asymmetry": 0.16, "isotope": "91Zr", "quadrupole_coupling_size_MHz": 7.52, "highest_NQR_line_MHz": 2.24}, "Zr2": {"Vzz_1e21_V_per_m2": -1.04, "asymmetry": 0.69, "isotope": "91Zr", "quadrupole_coupling_size_MHz": 4.42, "highest_NQR_line_MHz": 1.23}, "Ti": {"Vzz_1e21_V_per_m2": 1.96, "asymmetry": 0.26, "Vzz_axis": "at 16° to its shortest bond (to O)", "isotope": "49Ti", "quadrupole_coupling_size_MHz": 11.7, "highest_NQR_line_MHz": 2.49}, "O1": {"Vzz_1e21_V_per_m2": -2.11, "asymmetry": 0.4, "isotope": "17O", "quadrupole_coupling_size_MHz": 1.31, "highest_NQR_line_MHz": 0.38}, "O2": {"Vzz_1e21_V_per_m2": 1.67, "asymmetry": 0.9, "isotope": "17O", "quadrupole_coupling_size_MHz": 1.03, "highest_NQR_line_MHz": 0.277}, "O3": {"Vzz_1e21_V_per_m2": -1.93, "asymmetry": 0.3, "isotope": "17O", "quadrupole_coupling_size_MHz": 1.2, "highest_NQR_line_MHz": 0.353}, "O4": {"Vzz_1e21_V_per_m2": -0.75, "asymmetry": 0.92, "isotope": "17O", "quadrupole_coupling_size_MHz": 0.466, "highest_NQR_line_MHz": 0.125}, "O5": {"Vzz_1e21_V_per_m2": -1.32, "asymmetry": 0.57, "isotope": "17O", "quadrupole_coupling_size_MHz": 0.814, "highest_NQR_line_MHz": 0.231}, "O6": {"Vzz_1e21_V_per_m2": 2.22, "asymmetry": 0.43, "isotope": "17O", "quadrupole_coupling_size_MHz": 1.38, "highest_NQR_line_MHz": 0.4}}}, "ground_state": {"method": "r²SCAN", "program": "dft", "energy_above_hull_meV_per_atom": 31, "magnetic_order": "none"}, "notes_on_the_results": {"notes": ["Where the asymmetry is near 1, Vzz's sign and axis say little."]}, "run_times": {"this_property": ["r²SCAN single point with electric field gradients (25 atoms, 112 k-points): 17 s on 16 vCPUs (AMD EPYC)."]}}